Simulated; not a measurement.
{"formula": "K3LuCl6", "space_group": "R-3", "property": "band gap", "method": {"name": "HSE06, without phonons or spin–orbit coupling, but for the values that name the coupling", "program": "dft"}, "values": {"band_gap_eV": 6.67, "gap_type": "direct", "valence_top_at": "Γ", "conduction_bottom_at": "Γ", "least_direct_gap_eV": 6.67, "band_gap_with_spin_orbit_eV": 6.64}, "structure": {"cell": {"a": 7.732, "c": 17.858}, "sites": [["K", "3a", 0, 0, 0], ["K", "6c", 0, 0, 0.2733], ["Lu", "3b", 0, 0, 0.5], ["Cl", "18f", 0.0402, 0.2892, 0.584]], "relaxed_in": "r²SCAN+rVV10", "starting_structure": "a calculated one from the Alexandria database"}, "ground_state": {"method": "r²SCAN+rVV10", "program": "dft", "energy_above_hull_meV_per_atom": 25, "band_gap_eV": 5.87, "magnetic_order": "none"}, "notes_on_the_results": {"notes": ["The gap with spin–orbit coupling is HSE06's, less the 0.03 eV that the coupling takes from the gap in r²SCAN on this structure.", "The remaining notes are on the crystal's structure and ground state.", "The crystal lies 25 meV per atom above another structure of this formula, one built by analogy with a form of K₃TmCl₆, in space group P2_1/c."], "on_the_method": {"known_error": "In our tests on 19 halides to which it gave over 6 eV, HSE06 was 2 eV narrower than the measured gap on average."}}, "run_times": {"this_property": ["HSE06 single point with band energies (10 atoms, 3×3×3 k-mesh, bands at 3 k-points): 10 s on 16 vCPUs (AMD EPYC).", "r²SCAN single point, 2 runs (10 atoms): 9 s (3×3×3 k-mesh) and 16 s (5×5×5 k-mesh) on 4 vCPUs (Intel Xeon).", "r²SCAN single point with band energies, 2 runs (10 atoms, 3×3×3 k-mesh): 6 s (bands at 3 k-points) and 16 s (bands at 46 k-points) on 4 vCPUs (Intel Xeon).", "r²SCAN+SOC single point with band energies (10 atoms, 3×3×3 k-mesh, with a search for the band edges over many further k-points): 9 s on 16 vCPUs (Intel Xeon).", "Together these used 8.2 vCPU-minutes.", "Of these, the runs added for a study of the band edges with spin–orbit coupling (methods run: r²SCAN, r²SCAN+SOC) used 5.5 vCPU-minutes.", "A calculation may also rest on runs that weren't added for it."]}}